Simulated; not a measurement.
{"formula": "Sr2PdPt3In4", "space_group": "P-4m2", "property": "electric field gradients and quadrupole couplings", "method": {"name": "r²SCAN", "program": "our DFT code", "known_error": "These runs use's own PAW data, which differ from the ground state's."}, "notes": ["The gradients are for atoms at rest. Vzz is the tensor's principal value of largest size. A coupling is the size of eQVzz/h, for the isotope's tabulated quadrupole moment Q (Stone, IAEA, INDC(NDS)-0833, 2021). A site's number counts its element's sites in the structure's order.", "Spin–orbit coupling is left out, which can move the gradients at and beside Pt and In. In our tests it moved some heavy elements' by next to nothing, and Bi's in Bi₂Se₃ by over half."], "caution": "Some of these results are doubtful; see the notes after them.", "structure": {"cell": {"a": 4.711, "c": 10.559}, "sites": [["Sr", "2g", 0, 0.5, 0.2378], ["Pd", "1a", 0, 0, 0], ["Pt", "1b", 0.5, 0.5, 0], ["Pt", "2g", 0, 0.5, 0.6296], ["In", "1c", 0.5, 0.5, 0.5], ["In", "1d", 0, 0, 0.5], ["In", "2g", 0, 0.5, 0.8799]], "relaxed_in": "r²SCAN", "starting_structure": "a calculated one from the Alexandria database"}, "values": {"sites": {"Sr": {"Vzz_1e21_V_per_m2": -0.95, "asymmetry": 0.83, "isotope": "87Sr", "quadrupole_coupling_size_MHz": 6.99, "highest_NQR_line_MHz": 1.1}, "Pd": {"Vzz_1e21_V_per_m2": 7.87, "asymmetry": 0.0, "isotope": "105Pd", "quadrupole_coupling_size_MHz": 126, "highest_NQR_line_MHz": 37.7}, "Pt1": {"Vzz_1e21_V_per_m2": 15.3, "asymmetry": 0.0, "Vzz_axis": "along c"}, "Pt2": {"Vzz_1e21_V_per_m2": -4.38, "asymmetry": 0.14, "Vzz_axis": "along c (towards a neighbouring In)"}, "In1": {"Vzz_1e21_V_per_m2": 1.81, "asymmetry": 0.0, "isotope": "115In", "quadrupole_coupling_size_MHz": 33.7, "highest_NQR_line_MHz": 5.62}, "In2": {"Vzz_1e21_V_per_m2": 2.39, "asymmetry": 0.0, "isotope": "115In", "quadrupole_coupling_size_MHz": 44.6, "highest_NQR_line_MHz": 7.43}, "In3": {"Vzz_1e21_V_per_m2": 6.09, "asymmetry": 0.99, "isotope": "115In", "quadrupole_coupling_size_MHz": 114, "highest_NQR_line_MHz": 17.4}}}, "ground_state": {"method": "r²SCAN", "program": "our DFT code", "energy_above_hull_meV_per_atom": 7, "magnetic_order": "none"}, "notes_on_the_results": {"notes": ["At Pt2, a coarser mesh of k-points changes the gradient by 5%.", "By Löwdin's projections in our DFT code, Pt1's d orbitals hold 9.15 electrons, and dxy + dx²−y² − (dxz + dyz)/2 − dz² is −0.09, with z along the axis of Vzz; Pt2's d orbitals hold 9.14 electrons, and dxy + dx²−y² − (dxz + dyz)/2 − dz² is +0.01, with z along the axis of Vzz. These counts move charge from anions to cations, so they compare only between sites with like neighbours, and to about 0.03 electron. A positive imbalance makes Vzz more positive, but uneven p orbitals, which aren't counted, often outweigh it.", "The gradient at Pd, Pt1 and Pt2 is what is left of large parts that cancel. In our repeats of gradients over 0.3 × 10²¹ V/m² that passed our other checks, our DFT code's and VASP's sizes differed by over a quarter at 3 of 36 sites of Pd.", "At Sr, Pd, In1, In2 and In3, a coarser mesh of k-points may change the gradient by up to a quarter, or by 0.04 × 10²¹ V/m² where it is small.", "We haven't compared a gradient at Pt1 and Pt2 with measurement, so the known error doesn't cover it.", "Where the asymmetry is near 1, Vzz's sign and axis say little."]}, "run_times": {"this_property": ["Our DFT code, r²SCAN single point with electric field gradients (10 atoms, 1,690 k-points): 2.1 min on 4 vCPUs (Intel Xeon).", "Our DFT code, r²SCAN single point with electric field gradients on a coarser k-mesh as a check (10 atoms, 768 k-points): 32 s on 4 vCPUs (Intel Xeon).", "Our DFT code, r²SCAN single point (10 atoms, 384 k-points): 43 s on 4 vCPUs (AMD EPYC).", "Together these used 13 vCPU-minutes."]}}